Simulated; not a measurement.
{"series": "Wet etching by HF, with 3 further water molecules: M(OH)₃–NHM(OH)₃", "what_changes": "the element M", "about": "These values are gathered from the members' own records, and the series may have further members that aren't given here. A pair of members is compared in the methods that have both. The methods disagree on it if two put it in opposite orders, each by more than any stated margin, and it's otherwise too close to tell if one is within that margin. Signs are counted likewise. A percentage is null where the mean size is within the margin. Agreement between methods doesn't show that they're right.", "quantities": [{"quantity": "the free-energy barrier at 25 °C, in kJ/mol, as the largest rise from the separate reactants, their complex or an intermediate", "methods_and_checks": ["Each cluster is a free molecule, whose name gives the bond that breaks after a dash, or as atoms 1 and 2 of its SMILES, and one step's rate isn't a film's etch rate. The functionals' values are def2-TZVPD single points by PySCF 2.15.1, in SMD water unless another continuum is named, on B3LYP-D4's structures, which a learned potential proposed, and with B3LYP-D4's vibrations. Any CCSD(T) is Psi4 1.11's DLPNO, with MP2's correction to the basis limit and ωB97M-V's solvation. The separate reactants are the cluster alone, and the etchant with its waters, each at 1 mol/L but for water, which is pure. Every method's barrier is along the path whose top is the lowest found by ωB97M-V, though it may start from a minimum beside that path, and every method's highest free energy is on that same path, which needn't be the lowest by the other methods. These calculations missed their check against measurements. ωB97M-V's barriers are 13 kJ/mol (17%) off on average for molecules in water, and order 49 of 53 clearly different pairs rightly, but its differences are about as far off as the measured ones are large. Against films' etch rates it's 27 kJ/mol (30%) off for Si, Ge and their compounds, and 44 (54%) too low for metals' oxides. It orders only 24 of 35 clear pairs of films rightly, and wrongly makes nitride faster than silica in dilute HF, and Ge slower than Si in H₂O₂.", {"for": ["Sn(OH)₃–NHSn(OH)₃", "Ti(OH)₃–NHTi(OH)₃", "Zr(OH)₃–NHZr(OH)₃", "Hf(OH)₃–NHHf(OH)₃"], "about": "A metal starts with at most four neighbours here, fewer than it has in many solids, and so may react far more easily than its film. Its levels include its uptake of water, which is taken to be fast, so they aren't like for like with a nonmetal's. It can take up only the case's own few waters, which it shares with any second metal, so it may still have too few."}], "members": [{"member": "Si(OH)₃–NHSi(OH)₃", "note": "Associative.", "ωB97M-V": 42.0, "PBE0-D3(BJ)": 44.9, "r²SCAN-D4": 35.1, "LC-ωPBE-D3(BJ)": 45.3, "ωB97M-V in C-PCM": 43.2}, {"member": "Ge(OH)₃–NHGe(OH)₃", "note": "Associative.", "ωB97M-V": 25.3, "PBE0-D3(BJ)": 24.6, "r²SCAN-D4": 21.7, "LC-ωPBE-D3(BJ)": 29.6, "ωB97M-V in C-PCM": 36.7}, {"member": "Sn(OH)₃–NHSn(OH)₃", "note": "Binding first.", "ωB97M-V": 69.3, "PBE0-D3(BJ)": 67.9, "r²SCAN-D4": 71.2, "LC-ωPBE-D3(BJ)": 71.8, "ωB97M-V in C-PCM": 69.3}, {"member": "Ti(OH)₃–NHTi(OH)₃", "note": "Binding first. The cluster's form has NH₂(Ti)(Ti) and O(Ti) in place of the named form's NH(Ti)(Ti) and OH(Ti), since none was found that is clearly lower by ωB97M-V. Its record lists a doubt.", "ωB97M-V": 25.4, "PBE0-D3(BJ)": 17.2, "r²SCAN-D4": 22.6, "LC-ωPBE-D3(BJ)": 26.0, "ωB97M-V in C-PCM": 23.3}, {"member": "Zr(OH)₃–NHZr(OH)₃", "note": "Binding first. The cluster's form has NH₂(Zr)(Zr) and O(Zr) in place of the named form's NH(Zr)(Zr) and OH(Zr), since none was found that is clearly lower by ωB97M-V.", "ωB97M-V": 56.1, "PBE0-D3(BJ)": 48.5, "r²SCAN-D4": 49.4, "LC-ωPBE-D3(BJ)": 57.5, "ωB97M-V in C-PCM": 70.6}, {"member": "Hf(OH)₃–NHHf(OH)₃", "note": "Binding first.", "ωB97M-V": 65.4, "PBE0-D3(BJ)": 57.3, "r²SCAN-D4": 57.6, "LC-ωPBE-D3(BJ)": 68.0, "ωB97M-V in C-PCM": 82.3}], "agreement": {"margin": 4.0, "all methods": {"on_each_member's_sign": {"agree": 6, "disagree": 0}, "on_each_pair's_order": {"agree": 11, "disagree": 1, "too_close_to_tell": 3}}, "PBE0-D3(BJ) against ωB97M-V": {"on_each_member's_sign": {"agree": 6, "disagree": 0}, "on_each_pair's_order": {"agree": 12, "disagree": 0, "too_close_to_tell": 3}, "mean_difference": -3.85, "mean_absolute_difference_as_percent_of_the_mean_size": 10.2, "mean_absolute_difference_in_changes_between_members_as_percent_of_their_mean_size": 23.7}, "r²SCAN-D4 against ωB97M-V": {"on_each_member's_sign": {"agree": 6, "disagree": 0}, "on_each_pair's_order": {"agree": 13, "disagree": 0, "too_close_to_tell": 2}, "mean_difference": -4.32, "mean_absolute_difference_as_percent_of_the_mean_size": 10.5, "mean_absolute_difference_in_changes_between_members_as_percent_of_their_mean_size": 18.0}, "LC-ωPBE-D3(BJ) against ωB97M-V": {"on_each_member's_sign": {"agree": 6, "disagree": 0}, "on_each_pair's_order": {"agree": 13, "disagree": 0, "too_close_to_tell": 2}, "mean_difference": 2.45, "mean_absolute_difference_as_percent_of_the_mean_size": 5.2, "mean_absolute_difference_in_changes_between_members_as_percent_of_their_mean_size": 6.9}, "ωB97M-V in C-PCM against ωB97M-V": {"on_each_member's_sign": {"agree": 6, "disagree": 0}, "on_each_pair's_order": {"agree": 12, "disagree": 0, "too_close_to_tell": 3}, "mean_difference": 6.98, "mean_absolute_difference_as_percent_of_the_mean_size": 16.3, "mean_absolute_difference_in_changes_between_members_as_percent_of_their_mean_size": 42.0}}}, {"quantity": "the path's highest free energy above the separate reactants at 25 °C, in kJ/mol", "methods_and_checks": ["Each cluster is a free molecule, whose name gives the bond that breaks after a dash, or as atoms 1 and 2 of its SMILES, and one step's rate isn't a film's etch rate. The functionals' values are def2-TZVPD single points by PySCF 2.15.1, in SMD water unless another continuum is named, on B3LYP-D4's structures, which a learned potential proposed, and with B3LYP-D4's vibrations. Any CCSD(T) is Psi4 1.11's DLPNO, with MP2's correction to the basis limit and ωB97M-V's solvation. The separate reactants are the cluster alone, and the etchant with its waters, each at 1 mol/L but for water, which is pure. Every method's barrier is along the path whose top is the lowest found by ωB97M-V, though it may start from a minimum beside that path, and every method's highest free energy is on that same path, which needn't be the lowest by the other methods. These calculations missed their check against measurements. ωB97M-V's barriers are 13 kJ/mol (17%) off on average for molecules in water, and order 49 of 53 clearly different pairs rightly, but its differences are about as far off as the measured ones are large. Against films' etch rates it's 27 kJ/mol (30%) off for Si, Ge and their compounds, and 44 (54%) too low for metals' oxides. It orders only 24 of 35 clear pairs of films rightly, and wrongly makes nitride faster than silica in dilute HF, and Ge slower than Si in H₂O₂.", {"for": ["Sn(OH)₃–NHSn(OH)₃", "Ti(OH)₃–NHTi(OH)₃", "Zr(OH)₃–NHZr(OH)₃", "Hf(OH)₃–NHHf(OH)₃"], "about": "A metal starts with at most four neighbours here, fewer than it has in many solids, and so may react far more easily than its film. Its levels include its uptake of water, which is taken to be fast, so they aren't like for like with a nonmetal's. It can take up only the case's own few waters, which it shares with any second metal, so it may still have too few."}], "members": [{"member": "Si(OH)₃–NHSi(OH)₃", "ωB97M-V": 42.0, "PBE0-D3(BJ)": 44.9, "r²SCAN-D4": 35.1, "LC-ωPBE-D3(BJ)": 45.3, "ωB97M-V in C-PCM": 43.2}, {"member": "Ge(OH)₃–NHGe(OH)₃", "ωB97M-V": 25.3, "PBE0-D3(BJ)": 24.6, "r²SCAN-D4": 14.2, "LC-ωPBE-D3(BJ)": 29.6, "ωB97M-V in C-PCM": 36.7}, {"member": "Sn(OH)₃–NHSn(OH)₃", "ωB97M-V": -63.8, "PBE0-D3(BJ)": -46.4, "r²SCAN-D4": -78.6, "LC-ωPBE-D3(BJ)": -57.3, "ωB97M-V in C-PCM": -70.9}, {"member": "Ti(OH)₃–NHTi(OH)₃", "ωB97M-V": -24.6, "PBE0-D3(BJ)": -11.9, "r²SCAN-D4": -25.6, "LC-ωPBE-D3(BJ)": -18.3, "ωB97M-V in C-PCM": -21.4}, {"member": "Zr(OH)₃–NHZr(OH)₃", "ωB97M-V": -124.4, "PBE0-D3(BJ)": -97.6, "r²SCAN-D4": -117.5, "LC-ωPBE-D3(BJ)": -121.3, "ωB97M-V in C-PCM": -166.5}, {"member": "Hf(OH)₃–NHHf(OH)₃", "ωB97M-V": -141.3, "PBE0-D3(BJ)": -113.8, "r²SCAN-D4": -136.4, "LC-ωPBE-D3(BJ)": -142.2, "ωB97M-V in C-PCM": -166.0}], "agreement": {"margin": 4.0, "all methods": {"on_each_member's_sign": {"agree": 6, "disagree": 0}, "on_each_pair's_order": {"agree": 14, "disagree": 0, "too_close_to_tell": 1}}, "PBE0-D3(BJ) against ωB97M-V": {"on_each_member's_sign": {"agree": 6, "disagree": 0}, "on_each_pair's_order": {"agree": 15, "disagree": 0}, "mean_difference": 14.4, "mean_absolute_difference_as_percent_of_the_mean_size": 20.9, "mean_absolute_difference_in_changes_between_members_as_percent_of_their_mean_size": 15.5}, "r²SCAN-D4 against ωB97M-V": {"on_each_member's_sign": {"agree": 6, "disagree": 0}, "on_each_pair's_order": {"agree": 15, "disagree": 0}, "mean_difference": -3.67, "mean_absolute_difference_as_percent_of_the_mean_size": 10.8, "mean_absolute_difference_in_changes_between_members_as_percent_of_their_mean_size": 11.6}, "LC-ωPBE-D3(BJ) against ωB97M-V": {"on_each_member's_sign": {"agree": 6, "disagree": 0}, "on_each_pair's_order": {"agree": 15, "disagree": 0}, "mean_difference": 3.77, "mean_absolute_difference_as_percent_of_the_mean_size": 5.8, "mean_absolute_difference_in_changes_between_members_as_percent_of_their_mean_size": 3.4}, "ωB97M-V in C-PCM against ωB97M-V": {"on_each_member's_sign": {"agree": 6, "disagree": 0}, "on_each_pair's_order": {"agree": 14, "disagree": 0, "too_close_to_tell": 1}, "mean_difference": -9.68, "mean_absolute_difference_as_percent_of_the_mean_size": 21.3, "mean_absolute_difference_in_changes_between_members_as_percent_of_their_mean_size": 25.6}}}, {"quantity": "the free energy of the whole reaction with the neutral reagent, between separate molecules with no explicit water at 25 °C, in kJ/mol", "methods_and_checks": ["Each cluster is a free molecule, whose name gives the bond that breaks after a dash, or as atoms 1 and 2 of its SMILES, and one step's rate isn't a film's etch rate. The functionals' values are def2-TZVPD single points by PySCF 2.15.1, in SMD water unless another continuum is named, on B3LYP-D4's structures, which a learned potential proposed, and with B3LYP-D4's vibrations. Any CCSD(T) is Psi4 1.11's DLPNO, with MP2's correction to the basis limit and ωB97M-V's solvation. The separate reactants are the cluster alone, and the etchant with its waters, each at 1 mol/L but for water, which is pure.", "Against eight measured equilibria, ωB97M-V's net reactions are 28 kJ/mol (109%) too favourable for the four in which HF replaces a borate's OH, and 6 (47%) off on average for the rest.", "Against the NBS tables (Wagman et al., J. Phys. Chem. Ref. Data 11, Suppl. 2, 1982), ωB97M-V in SMD hydrates a lone HF 14 kJ/mol (43%) too weakly, and a water 4 kJ/mol (16%) too strongly, which by itself makes the side with HF too high."], "members": [{"member": "Si(OH)₃–NHSi(OH)₃", "ωB97M-V": -75.5, "PBE0-D3(BJ)": -70.1, "r²SCAN-D4": -78.8, "LC-ωPBE-D3(BJ)": -70.8, "CCSD(T)": -75.3, "ωB97M-V in C-PCM": -75.8}, {"member": "Ge(OH)₃–NHGe(OH)₃", "ωB97M-V": -44.5, "PBE0-D3(BJ)": -40.9, "r²SCAN-D4": -48.9, "LC-ωPBE-D3(BJ)": -41.1, "CCSD(T)": -39.2, "ωB97M-V in C-PCM": -42.0}, {"member": "Sn(OH)₃–NHSn(OH)₃", "ωB97M-V": -43.2, "PBE0-D3(BJ)": -40.6, "r²SCAN-D4": -49.4, "LC-ωPBE-D3(BJ)": -41.1, "CCSD(T)": -36.0, "ωB97M-V in C-PCM": -39.3}, {"member": "Ti(OH)₃–NHTi(OH)₃", "note": "The form of [OH][Ti]([OH])([OH])[NH][Ti]([OH])([OH])[OH] that is used has NH₂(Ti)(Ti) and O(Ti) in place of the named form's NH(Ti)(Ti) and OH(Ti), since none was found that is clearly lower by ωB97M-V. The form of [NH2][Ti]([OH])([OH])[OH] that is used has NH₃(Ti) and O(Ti) in place of the named form's NH₂(Ti) and OH(Ti), since none was found that is clearly lower by ωB97M-V.", "ωB97M-V": -124.3, "PBE0-D3(BJ)": -119.4, "r²SCAN-D4": -127.7, "LC-ωPBE-D3(BJ)": -125.2, "CCSD(T)": -113.6, "ωB97M-V in C-PCM": -127.6}, {"member": "Zr(OH)₃–NHZr(OH)₃", "note": "The form of [OH][Zr]([OH])([OH])[NH][Zr]([OH])([OH])[OH] that is used has NH₂(Zr)(Zr) and O(Zr) in place of the named form's NH(Zr)(Zr) and OH(Zr), since none was found that is clearly lower by ωB97M-V. The form of [NH2][Zr]([OH])([OH])[OH] that is used has NH₃(Zr) and O(Zr) in place of the named form's NH₂(Zr) and OH(Zr), since none was found that is clearly lower by ωB97M-V.", "ωB97M-V": -130.4, "PBE0-D3(BJ)": -124.3, "r²SCAN-D4": -131.0, "LC-ωPBE-D3(BJ)": -132.1, "CCSD(T)": -128.6, "ωB97M-V in C-PCM": -132.8}, {"member": "Hf(OH)₃–NHHf(OH)₃", "ωB97M-V": -119.1, "PBE0-D3(BJ)": -113.5, "r²SCAN-D4": -119.6, "LC-ωPBE-D3(BJ)": -123.5, "CCSD(T)": -112.6, "ωB97M-V in C-PCM": -116.0}], "agreement": {"margin": 4.0, "all methods": {"on_each_member's_sign": {"agree": 6, "disagree": 0}, "on_each_pair's_order": {"agree": 12, "disagree": 0, "too_close_to_tell": 3}}, "PBE0-D3(BJ) against ωB97M-V": {"on_each_member's_sign": {"agree": 6, "disagree": 0}, "on_each_pair's_order": {"agree": 14, "disagree": 0, "too_close_to_tell": 1}, "mean_difference": 4.7, "mean_absolute_difference_as_percent_of_the_mean_size": 5.3, "mean_absolute_difference_in_changes_between_members_as_percent_of_their_mean_size": 3.3}, "r²SCAN-D4 against ωB97M-V": {"on_each_member's_sign": {"agree": 6, "disagree": 0}, "on_each_pair's_order": {"agree": 13, "disagree": 0, "too_close_to_tell": 2}, "mean_difference": -3.07, "mean_absolute_difference_as_percent_of_the_mean_size": 3.4, "mean_absolute_difference_in_changes_between_members_as_percent_of_their_mean_size": 5.6}, "LC-ωPBE-D3(BJ) against ωB97M-V": {"on_each_member's_sign": {"agree": 6, "disagree": 0}, "on_each_pair's_order": {"agree": 13, "disagree": 0, "too_close_to_tell": 2}, "mean_difference": 0.533, "mean_absolute_difference_as_percent_of_the_mean_size": 3.2, "mean_absolute_difference_in_changes_between_members_as_percent_of_their_mean_size": 8.9}, "CCSD(T) against ωB97M-V": {"on_each_member's_sign": {"agree": 6, "disagree": 0}, "on_each_pair's_order": {"agree": 13, "disagree": 0, "too_close_to_tell": 2}, "mean_difference": 5.28, "mean_absolute_difference_as_percent_of_the_mean_size": 5.9, "mean_absolute_difference_in_changes_between_members_as_percent_of_their_mean_size": 9.7}, "ωB97M-V in C-PCM against ωB97M-V": {"on_each_member's_sign": {"agree": 6, "disagree": 0}, "on_each_pair's_order": {"agree": 14, "disagree": 0, "too_close_to_tell": 1}, "mean_difference": 0.583, "mean_absolute_difference_as_percent_of_the_mean_size": 2.9, "mean_absolute_difference_in_changes_between_members_as_percent_of_their_mean_size": 7.7}}}]}